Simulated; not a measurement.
{"formula": "RbClO4", "space_group": "Pnma", "property": "effective masses", "method": {"name": "r²SCAN without spin–orbit coupling or phonons, as the bare bands' conductivity masses, averaged over each edge's carriers at 300 K", "program": "The DFT code and BoltzTraP2 26.3.1", "known_error": "We have no test on bands as narrow as its holes', whose masses depend strongly on the functional, and whose real carriers often hop as small polarons, while in our tests the electrons' masses of 12 semiconductors were 8% off HSE06's."}, "notes": ["A carrier's mass is the harmonic mean over directions.", "The distance to the next band is the least at one k-point, among the states within 0.1 eV of the edge.", "Coordinates of k are in the reciprocal axes of the conventional cell.", "The remaining notes are on the crystal's structure and ground state.", "The gap in r²SCAN is typically 20 to 30% too narrow, by our tests."], "structure": {"cell": {"a": 9.263, "b": 5.772, "c": 7.482}, "sites": [["Rb", "4c", 0.182, 0.25, 0.1608], ["Cl", "4c", 0.0685, 0.25, 0.6901], ["O", "4c", 0.1859, 0.25, 0.5623], ["O", "4c", 0.4312, 0.25, 0.9005], ["O", "8d", 0.0799, 0.0455, 0.8028]], "relaxed_in": "r²SCAN", "starting_structure": "a measured one from the Crystallography Open Database"}, "values": {"electron_mass_mₑ": 0.58, "electron_masses_by_direction_mₑ": {"along c": 0.57, "along b": 0.57, "along a": 0.59}, "electron_density_of_states_mass_mₑ": 0.57, "effective_density_of_conduction_states_at_300_K_per_cm3": 1.1e+19, "conduction_bottom_at": "Γ", "distance_to_the_next_conduction_band_eV": 1.06, "hole_mass_mₑ": 21, "hole_masses_by_direction_mₑ": {"along b": 15, "along c": 20, "along a": 41}, "hole_density_of_states_mass_mₑ": 23, "effective_density_of_valence_states_at_300_K_per_cm3": 2.8e+21, "valence_top_at": "near k = (0, 0, 0.32)", "distance_to_the_next_valence_band_eV": 0.0}, "ground_state": {"method": "r²SCAN", "program": "dft", "energy_above_hull_meV_per_atom": 19, "magnetic_order": "none"}, "run_times": {"this_property": ["r²SCAN single point with band energies, 5 runs (24 atoms, 24 k-points): from 10 s (bands at 30 k-points) to 24 s (bands at 320 k-points) on 16 vCPUs (AMD EPYC), summing to 88 s.", "r²SCAN single point with band energies (24 atoms, 24 k-points, bands at 1 k-point): 9 s on 4 vCPUs (AMD EPYC).", "BoltzTraP2, band interpolation and Boltzmann transport (24 atoms, 13 bands, 250 irreducible k-points): 6 s on 4 vCPUs (Intel Xeon).", "Together these used 24 vCPU-minutes."]}}